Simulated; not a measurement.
{"subject": "Diffusion of Cu along the coincidence interface of Al(111) with Ti-terminated TiN(111)", "series": ["Solutes and the host's own atoms diffusing along the coincidence interface of Al(111) with Ti-terminated TiN(111), in which the moving element changes", "Diffusion of Cu along interfaces of Al (fcc), in which the liner or cap changes"], "method": "Plane-wave PAW r²SCAN, at a cutoff of 510 eV, with no spin–orbit coupling, zero-point energy, tunnelling or entropy. The periodic cell has 161 sites and one defect, 10.2 Å from its images. Its size is fixed, as are the atoms at its second interface, 13.9 Å away through the Al and 9.6 Å on the other side. The perfect crystal's cell has 108 sites, and meshes that are about as dense. A learned potential proposed the defect's forms and the hops between them, some of several atoms at once, from 4.5 Å into the Al, where heights are negative, to 1.0 Å beyond the interface. The guest wasn't tried on the sites of the TiN or inside that, where it may lie lower. An optimiser of ours then relaxed on r²SCAN's forces the forms that might be lowest, and the forms and saddles of the lowest routes, aiming at 0.03 eV/Å, on 4 k-points and with a Gaussian smearing of 0.25 eV. Those runs had no spin. It passed by those of the host's hops that the potential, corrected by the case's DFT results, put about 0.3 eV or more under their route's top. Hops in which atoms pass from site to site in a ring round the cell were left out. Each relaxed hop was traced from end to end, in steps that move no atom by more than about 1 Å, so a short one may have no points but its ends and its top. No frequencies were calculated. Each energy is a single point on 28 k-points, with a search for lower electronic states, extrapolated from a smearing of 0.15 eV. There the program solves a few k-points and interpolates to the rest, and the search's trials take a coarser mesh. The other methods are such single points on r²SCAN's deciding structures, on 28 k-points, scaled to their own volume of Al: PBEsol (480 eV, lengths × 1.0048) and RPBE (480 eV, lengths × 1.0177). Lengths, charges and moments are r²SCAN's. A route is a chain of hops that carries Cu on without end, at least partly along the named direction, and its migration barrier is its highest point over that defect's lowest form. A guest and its vacancy or extra atom travel together, within about half the cell's width, so routes on which they part are left out. Each activation energy counts from the lowest state in its own cell, so where the interface binds the mover it can have a higher one than the crystal and still carry more. An activation energy adds the cost of forming that defect from the lowest state of Cu in the same cell, with the host's atoms taken from or given to the perfect crystal.", "known_errors": "In random cases without a gap, a second search, twice as hard and on another potential, changed the easiest direction's value by 0.03 eV on average (2% of the mean value), and by over 0.1 eV in 4 of 32, and the other direction's by 0.02 eV on average (1% of the mean value), and by over 0.1 eV in 3 of 32. In tests, mostly of metals' grain boundaries, a new search in a cell of about twice the area changed the easiest direction's value by 0.15 eV on average (8% of the mean value), and by over 0.1 eV in 7 of 12, and the other direction's by 0.13 eV on average (6% of the mean value), and by over 0.1 eV in 3 of 11. One ordered boundary or interface at 0 K isn't a real one, which is more disordered and has many routes.", "lab_check": "This sort missed its lab check, of activation energies along wires' interfaces. Differences between liners or caps were off by 0.39 eV, or 128% of their measured size. Real liners and caps are often amorphous, and ours are crystals.", "clean_interface": {"method": "r²SCAN", "surface_cells_of_wire_and_partner": [13, 12], "angle_between_their_shortest_lattice_vectors_deg": 16.1, "wire_strain_percent": 0, "partner_principal_strains_percent": [-1.7, -1.7], "wire_thickness_A": 13.9, "partner_thickness_A": 9.6, "wire_atoms_in_a_full_layer": 13, "wire_atoms_added_at_the_interface": -1, "wires_outer_layers": [{"atoms": 12, "spacing_from_the_partners_first_layer_A": 2.22}], "pairs_across_the_interface": {"Al-N": {"shortest_A": 3.73}, "Al-Ti": {"shortest_A": 2.75, "within_3.37_A": {"pairs_per_nm2": 40.1, "mean_A": 2.79}}}, "work_of_parting_one_layer_within_the_wire_J_m2": 1.79, "found_by": "learned potentials' searches over translations and the number of the wire's atoms, with the lowest forms relaxed in r²SCAN. The orientation and termination were chosen, and the interface was kept sharp."}, "in_the_perfect_crystal": [{"defect": "Cu on a site", "searched": {"PET-MAD": {"starts": 5, "forms": 1}, "r²SCAN": {"forms": 1}}, "forms": [{"form": "A", "Cu": {"neighbours_A": {"Al": [2.77, 2.78, 2.78, 2.78, 2.78, 2.78, 2.79, 2.79, 2.79, 2.79, 2.79, 2.79]}, "next_atom_beyond_those_A": 3.99, "Voronoi_volume_A3": 15.3, "from_the_nearest_Al_site_A": 0.01}, "over_the_lowest_form_eV": {"r²SCAN": 0.0}}], "lowest_form_over_the_lowest_state_of_Cu_here_eV": {"r²SCAN": 0.0, "PBEsol": 0.0, "RPBE": 0.0}}, {"defect": "Cu in place of Al, with one Al vacancy", "searched": {"PET-MAD": {"starts": 20, "forms": 4, "paths": 6}, "r²SCAN": {"forms": 4, "paths": 2}}, "forms": [{"form": "A", "Cu": {"neighbours_A": {"Al": [2.73, 2.75, 2.75, 2.75, 2.75, 2.75, 2.75, 2.76, 2.76, 2.79, 2.79]}, "next_atom_beyond_those_A": 3.96, "Voronoi_volume_A3": 15.8, "from_the_nearest_Al_site_A": 0.06}, "emptiest_Al_site_before_it_was_emptied": {"neighbours_A": {"Al": [2.82, 2.82, 2.82, 2.82, 2.82, 2.82, 2.82, 2.82, 2.82, 2.82, 2.82, 2.82]}, "next_atom_beyond_those_A": 3.99, "Voronoi_volume_A3": 15.9}, "nearest_atom_to_that_site_now_A": 2.71, "Cu_to_that_A": 2.89, "over_the_lowest_form_eV": {"r²SCAN": 0.0}}, {"form": "B", "Cu": {"neighbours_A": {"Al": [2.76, 2.77, 2.77, 2.77, 2.78, 2.78, 2.79, 2.79, 2.8, 2.8, 2.8, 2.82]}, "next_atom_beyond_those_A": 3.98, "Voronoi_volume_A3": 15.3, "from_the_nearest_Al_site_A": 0.04}, "emptiest_Al_site_before_it_was_emptied": {"neighbours_A": {"Al": [2.82, 2.82, 2.82, 2.82, 2.82, 2.82, 2.82, 2.82, 2.82, 2.82, 2.82, 2.82]}, "next_atom_beyond_those_A": 3.99, "Voronoi_volume_A3": 15.9}, "nearest_atom_to_that_site_now_A": 2.78, "Cu_to_that_A": 5.61, "over_the_lowest_form_eV": {"r²SCAN": 0.02}}], "lowest_form_over_the_lowest_state_of_Cu_here_eV": {"r²SCAN": 0.73, "PBEsol": 0.75, "RPBE": 0.64}, "main_hops": [{"hop": 1, "between_forms": ["A", "A"], "atoms_that_move_A": [["Cu", 2.95]], "Cu_at_the_top": {"neighbours_A": {"Al": [2.47, 2.47, 2.47, 2.47, 3.02, 3.02, 3.04, 3.04]}, "next_atom_beyond_those_A": 3.71, "Voronoi_volume_A3": 18.8}, "top_over_its_two_ends_eV": {"r²SCAN": [0.65, 0.65]}, "top_over_the_lowest_form_eV": {"r²SCAN": 0.65}}], "lowest_route_in_any_direction": {"hops_in_a_repeat": 4, "repeat_A": 2.83, "highest_hop": 1, "migration_barrier_eV": {"r²SCAN": 0.65, "PBEsol": 0.59, "RPBE": 0.51}}}, {"defect": "Cu as an interstitial, or on a site beside an interstitial Al atom", "not_calculated": "The learned potential put this defect's forms, and any routes that it found, over 1 eV above another's."}], "at_the_interface": [{"defect": "Cu on a site", "searched": {"PET-MAD": {"starts": 25, "forms": 9}, "r²SCAN": {"forms": 4}}, "forms": [{"form": "A", "Cu": {"height_A": -3.81, "neighbours_A": {"Al": [2.59, 2.59, 2.59, 2.62, 2.69, 2.71, 2.71, 2.77, 2.83, 2.85]}, "next_atom_beyond_those_A": 3.75, "Voronoi_volume_A3": 15.0, "from_the_nearest_Al_site_A": 0.25}, "over_the_lowest_form_eV": {"r²SCAN": 0.0}}], "lowest_form_over_the_lowest_state_of_Cu_here_eV": {"r²SCAN": 0.0, "PBEsol": 0.0, "RPBE": 0.0}}, {"defect": "Cu in place of Al, with one Al vacancy", "searched": {"PET-MAD": {"starts": 216, "forms": 187, "paths": 159}, "r²SCAN": {"forms": 20, "paths": 16, "further_tops_looked_at": 7}}, "forms": [{"form": "A", "Cu": {"height_A": -3.81, "neighbours_A": {"Al": [2.55, 2.58, 2.59, 2.6, 2.6, 2.65, 2.68, 2.69, 2.74]}, "next_atom_beyond_those_A": 3.71, "Voronoi_volume_A3": 15.0, "from_the_nearest_Al_site_A": 0.24}, "emptiest_Al_site_before_it_was_emptied": {"height_A": -3.52, "neighbours_A": {"Al": [2.73, 2.76, 2.77, 2.81, 2.81, 2.85, 2.85, 2.85, 2.86, 2.87, 2.88]}, "next_atom_beyond_those_A": 3.5, "Voronoi_volume_A3": 16.5}, "nearest_atom_to_that_site_now_A": 2.47, "Cu_to_that_A": 2.95, "over_the_lowest_form_eV": {"r²SCAN": 0.0}}, {"form": "B", "Cu": {"height_A": -3.84, "neighbours_A": {"Al": [2.46, 2.48, 2.58, 2.58, 2.59, 2.6, 2.6, 2.66, 2.76]}, "next_atom_beyond_those_A": 3.67, "Voronoi_volume_A3": 13.9, "from_the_nearest_Al_site_A": 0.41}, "emptiest_Al_site_before_it_was_emptied": {"height_A": -3.63, "neighbours_A": {"Al": [2.62, 2.75, 2.75, 2.8, 2.81, 2.81, 2.82, 2.82, 2.84, 2.85]}, "next_atom_beyond_those_A": 3.47, "Voronoi_volume_A3": 16.5}, "nearest_atom_to_that_site_now_A": 1.82, "Cu_to_that_A": 2.94, "host_atoms_well_off_their_sites": 1, "over_the_lowest_form_eV": {"r²SCAN": 0.03}}, {"form": "C", "Cu": {"height_A": -3.83, "neighbours_A": {"Al": [2.53, 2.58, 2.58, 2.61, 2.62, 2.65, 2.66, 2.67, 2.69]}, "next_atom_beyond_those_A": 3.74, "Voronoi_volume_A3": 14.8, "from_the_nearest_Al_site_A": 0.35}, "emptiest_Al_site_before_it_was_emptied": {"height_A": -3.63, "neighbours_A": {"Al": [2.62, 2.75, 2.75, 2.8, 2.81, 2.81, 2.82, 2.82, 2.84, 2.85]}, "next_atom_beyond_those_A": 3.47, "Voronoi_volume_A3": 16.5}, "nearest_atom_to_that_site_now_A": 2.45, "Cu_to_that_A": 3.05, "over_the_lowest_form_eV": {"r²SCAN": 0.06}}, {"form": "D", "Cu": {"height_A": -3.75, "neighbours_A": {"Al": [2.6, 2.61, 2.61, 2.63, 2.64, 2.65, 2.68, 2.76, 2.76]}, "next_atom_beyond_those_A": 3.49, "Voronoi_volume_A3": 15.6, "from_the_nearest_Al_site_A": 0.33}, "emptiest_Al_site_before_it_was_emptied": {"height_A": -3.52, "neighbours_A": {"Al": [2.73, 2.76, 2.77, 2.81, 2.81, 2.85, 2.85, 2.85, 2.86, 2.87, 2.88]}, "next_atom_beyond_those_A": 3.5, "Voronoi_volume_A3": 16.5}, "nearest_atom_to_that_site_now_A": 2.48, "Cu_to_that_A": 2.85, "over_the_lowest_form_eV": {"r²SCAN": 0.1}}, {"form": "E", "Cu": {"height_A": -3.59, "neighbours_A": {"Al": [2.6, 2.63, 2.65, 2.67, 2.68, 2.69, 2.71, 2.75, 2.96, 3.08, 3.23]}, "next_atom_beyond_those_A": 3.52, "Voronoi_volume_A3": 15.5, "from_the_nearest_Al_site_A": 0.16}, "emptiest_Al_site_before_it_was_emptied": {"height_A": -3.55, "neighbours_A": {"Al": [2.66, 2.77, 2.79, 2.79, 2.81, 2.82, 2.83, 2.84, 2.85, 2.87, 3.12, 3.34]}, "next_atom_beyond_those_A": 3.77, "Voronoi_volume_A3": 16.5}, "nearest_atom_to_that_site_now_A": 2.45, "Cu_to_that_A": 5.08, "over_the_lowest_form_eV": {"r²SCAN": 0.2}}, {"form": "F", "Cu": {"height_A": -3.53, "neighbours_A": {"Al": [2.64, 2.64, 2.67, 2.68, 2.74, 2.75, 2.8, 2.81, 2.82, 2.85]}, "next_atom_beyond_those_A": 3.48, "Voronoi_volume_A3": 16.1, "from_the_nearest_Al_site_A": 0.16}, "emptiest_Al_site_before_it_was_emptied": {"height_A": -3.55, "neighbours_A": {"Al": [2.66, 2.77, 2.79, 2.79, 2.81, 2.82, 2.83, 2.84, 2.85, 2.87, 3.12, 3.34]}, "next_atom_beyond_those_A": 3.77, "Voronoi_volume_A3": 16.5}, "nearest_atom_to_that_site_now_A": 2.56, "Cu_to_that_A": 3.04, "over_the_lowest_form_eV": {"r²SCAN": 0.2}}, {"form": "G", "Cu": {"height_A": -3.53, "neighbours_A": {"Al": [2.6, 2.62, 2.67, 2.69, 2.7, 2.74, 2.81, 2.82, 2.82, 2.85]}, "next_atom_beyond_those_A": 3.53, "Voronoi_volume_A3": 15.9, "from_the_nearest_Al_site_A": 0.04}, "emptiest_Al_site_before_it_was_emptied": {"height_A": -3.63, "neighbours_A": {"Al": [2.62, 2.75, 2.75, 2.8, 2.81, 2.81, 2.82, 2.82, 2.84, 2.85]}, "next_atom_beyond_those_A": 3.47, "Voronoi_volume_A3": 16.5}, "nearest_atom_to_that_site_now_A": 2.53, "Cu_to_that_A": 2.87, "over_the_lowest_form_eV": {"r²SCAN": 0.22}}], "lowest_form_over_the_lowest_state_of_Cu_here_eV": {"r²SCAN": 0.51, "PBEsol": 0.58, "RPBE": 0.48}, "main_hops": [{"hop": 1, "between_forms": ["D", "F"], "atoms_that_move_A": [["Cu", 3.01]], "Cu_at_the_top": {"height_A": -3.33, "neighbours_A": {"Al": [2.44, 2.48, 2.57, 2.59, 2.63]}, "next_atom_beyond_those_A": 3.09, "Voronoi_volume_A3": 18.8}, "top_over_its_two_ends_eV": {"r²SCAN": [0.37]}, "top_over_the_lowest_form_eV": {"r²SCAN": 0.57}}, {"hop": 2, "between_forms": ["one that isn't listed", "one that isn't listed"], "atoms_that_move_A": [["Cu", 3.22]], "Cu_at_the_top": {"height_A": -3.26, "neighbours_A": {"Al": [2.51, 2.54, 2.55, 2.62, 2.63]}, "next_atom_beyond_those_A": 3.08, "Voronoi_volume_A3": 18.8}, "top_over_the_lowest_form_eV": {"r²SCAN": 0.58}}, {"hop": 3, "between_forms": ["one that isn't listed", "A"], "atoms_that_move_A": [["Cu", 2.14], ["Al", 1.7], ["Al", 1.69], ["Al", 1.4], ["Al", 1.23], ["Al", 1.15], ["Al", 1.04], ["Al", 0.94]], "Cu_at_the_top": {"height_A": -3.84, "neighbours_A": {"Al": [2.46, 2.48, 2.5, 2.52, 2.58, 2.68, 2.7, 2.71]}, "next_atom_beyond_those_A": 3.66, "Voronoi_volume_A3": 15.4}, "top_over_the_lowest_form_eV": {"r²SCAN": 0.58}}, {"hop": 4, "between_forms": ["E", "G"], "atoms_that_move_A": [["Al", 2.43]], "Al_at_the_top": {"height_A": -3.36, "neighbours_A": {"Al": [2.6, 2.62, 2.63, 2.68, 2.87, 3.04, 3.09, 3.24]}, "next_atom_beyond_those_A": 3.3, "Voronoi_volume_A3": 19.7}, "top_over_its_two_ends_eV": {"r²SCAN": [0.4, 0.38]}}], "lowest_route_along_[-101]": {"highest_hop": 4}, "lowest_route_along_[1-21]": {"highest_hop": 4}}, {"defect": "Cu as an interstitial, or on a site beside an interstitial Al atom", "searched": {"PET-MAD": {"starts": 218, "forms": 51, "paths": 305}, "r²SCAN": {"forms": 7, "paths": 4, "further_tops_looked_at": 3}}, "forms": [{"form": "A", "Cu": {"height_A": -2.23, "neighbours_A": {"Al": [2.3, 2.31, 2.33, 2.34, 2.35, 2.39]}, "next_atom_beyond_those_A": 3.24, "Voronoi_volume_A3": 13.1, "from_the_nearest_Al_site_A": 1.89}, "over_the_lowest_form_eV": {"r²SCAN": 0.0}}, {"form": "B", "Cu": {"height_A": -1.75, "neighbours_A": {"Al": [2.22, 2.26, 2.39, 2.52, 2.53, 2.56, 2.7]}, "next_atom_beyond_those_A": 2.99, "Voronoi_volume_A3": 13.2, "from_the_nearest_Al_site_A": 1.45}, "over_the_lowest_form_eV": {"r²SCAN": 0.34}}, {"form": "C", "Cu": {"height_A": -2.26, "neighbours_A": {"Al": [2.26, 2.29, 2.3, 2.36, 2.44, 2.47]}, "next_atom_beyond_those_A": 3.05, "Voronoi_volume_A3": 13.0, "from_the_nearest_Al_site_A": 1.43}, "host_atoms_well_off_their_sites": 1, "over_the_lowest_form_eV": {"r²SCAN": 0.51}}], "lowest_form_over_the_lowest_state_of_Cu_here_eV": {"r²SCAN": 0.76, "PBEsol": 0.54, "RPBE": 0.62}, "main_hops": [{"hop": 1, "between_forms": ["one that isn't listed", "C"], "atoms_that_move_A": [["Cu", 2.13], ["Al", 0.89]], "Cu_at_the_top": {"height_A": -2.0, "neighbours_A": {"Al": [2.24, 2.27, 2.35, 2.37, 2.45, 2.56]}, "next_atom_beyond_those_A": 3.02, "Voronoi_volume_A3": 13.1}, "top_over_the_lowest_form_eV": {"r²SCAN": 0.7}}, {"hop": 2, "between_forms": ["C", "B"], "atoms_that_move_A": [["Cu", 2.1], ["Al", 0.95], ["Al", 0.8]], "Cu_at_the_top": {"height_A": -2.09, "neighbours_A": {"Al": [2.22, 2.27, 2.29, 2.42, 2.59, 2.64, 2.67]}, "next_atom_beyond_those_A": 3.06, "Voronoi_volume_A3": 13.0}, "top_over_its_two_ends_eV": {"r²SCAN": [0.27, 0.44]}, "top_over_the_lowest_form_eV": {"r²SCAN": 0.78}}], "lowest_route_along_[-101]": {"hops_in_a_repeat": 8, "repeat_A": {"[-101]": 2.82, "[1-21]": 9.79}, "highest_hop": 2, "migration_barrier_eV": {"r²SCAN": 0.78, "PBEsol": 0.68, "RPBE": 0.63}}, "lowest_route_along_[1-21]": {"hops_in_a_repeat": 8, "repeat_A": {"[-101]": 2.82, "[1-21]": 9.79}, "highest_hop": 2, "migration_barrier_eV": {"r²SCAN": 0.78, "PBEsol": 0.68, "RPBE": 0.63}}}], "result": {"in the perfect crystal": {"carried_in_r²SCAN_by": "Cu in place of Al, with one Al vacancy", "activation_energy_eV": {"r²SCAN": 1.39, "PBEsol": 1.34, "RPBE": 1.14}}, "along [-101]": {"carried_in_r²SCAN_by": "Cu in place of Al, with one Al vacancy", "activation_energy_eV": {"r²SCAN": 1.1, "PBEsol": 1.11, "RPBE": 0.99}}, "along [1-21]": {"carried_in_r²SCAN_by": "Cu in place of Al, with one Al vacancy", "activation_energy_eV": {"r²SCAN": 1.1, "PBEsol": 1.11, "RPBE": 0.99}}, "segregation_energy_eV_negative_if_bound": {"r²SCAN": -0.17, "PBEsol": -0.16, "RPBE": -0.13}, "easiest_top_over_the_lowest_state_in_the_perfect_crystal_eV": {"r²SCAN": 0.93, "PBEsol": 0.95, "RPBE": 0.86}, "with_the_segregation_energy_counted": {"about": "That difference plus the segregation energy is the change in the activation energy of the flux of Cu, while it's dilute and in equilibrium with the perfect crystal. A strongly bound one soon fills its sites, and then gains less."}, "log10_rates": {"about": "The common logarithm of (kT/h) exp(−E/kT), per second, with that activation energy as E. The prefactor is assumed, and entropies and correlation are left out, so it may be off by a few powers of ten.", "at_100_C": {"easiest direction": {"r²SCAN": -2.0, "PBEsol": -2.1, "RPBE": -0.5, "spread": 1.6}, "perfect crystal": {"r²SCAN": -5.9, "PBEsol": -5.2, "RPBE": -2.5, "spread": 3.4}}, "at_400_C": {"easiest direction": {"r²SCAN": 4.9, "PBEsol": 4.8, "RPBE": 5.7, "spread": 0.9}, "perfect crystal": {"r²SCAN": 2.7, "PBEsol": 3.1, "RPBE": 4.6, "spread": 1.9}}}}, "structures": {"of": "Cu in place of Al, with one Al vacancy, at the interface, relaxed in r²SCAN", "cell_A": [[9.8873, 2.4465, 0.0], [-7.0623, 7.3394, 0.0], [0.0, 0.0, 23.5013]], "interface_at_z_A": 11.75, "symbols": "N N N N N N N N N N N N Ti Ti Ti Ti Ti Ti Ti Ti Ti Ti Ti Ti Al Al Al Al Al Al Al Al Al Al Al Al Al Ti Ti Ti Ti Ti Ti Ti Ti Ti Ti Ti Ti N N N N N N N N N N N N Ti Ti Ti Ti Ti Ti Ti Ti Ti Ti Ti Ti N N N N N N N N N N N N Ti Ti Ti Ti Ti Ti Ti Ti Ti Ti Ti Ti Al Al Al Al Al Al Al Al Al Al Al Al Al Al Al Al Al Al Al Al Al Al Al Al Al Al Al Al Al Al Al Al Al Al Al Al Al Al Al Al Al Al Al Al Al Al Al Al Al Al Al Al Al Al Al Al Al Al Al Al Al Al Cu", "lowest_form_A": [[-0.23, 4.52, 18.96], [-3.74, 8.15, 19.0], [2.59, 3.69, 19.0], [1.87, 6.55, 19.01], [-0.93, 7.37, 18.99], [5.45, 2.89, 19.0], [4.73, 5.71, 18.99], [8.29, 2.08, 19.01], [-2.31, 2.47, 18.96], [-3.04, 5.29, 18.96], [-5.85, 6.09, 19.01], [0.51, 1.65, 18.99], [-0.65, 2.91, 20.14], [-4.19, 6.48, 20.17], [2.17, 2.04, 20.16], [1.37, 4.91, 20.17], [-1.44, 5.74, 20.14], [4.96, 1.28, 20.16], [4.23, 4.07, 20.16], [0.68, 7.84, 20.14], [7.12, 3.33, 20.17], [-3.5, 3.64, 20.14], [3.51, 6.87, 20.14], [-6.95, 7.36, 20.14], [5.38, 4.9, 22.44], [3.92, 7.62, 22.59], [9.14, 2.45, 22.59], [-1.91, 2.46, 22.46], [-3.24, 4.95, 22.46], [-4.95, 7.61, 22.44], [0.88, 2.62, 22.44], [-0.42, 4.86, 22.46], [-1.95, 7.2, 22.44], [3.79, 2.46, 22.42], [2.73, 5.01, 22.44], [1.13, 7.11, 22.59], [6.52, 2.1, 22.44], [-4.2, 6.54, 12.86], [-0.67, 2.88, 12.85], [-1.39, 5.74, 12.86], [4.98, 1.25, 12.85], [2.16, 2.05, 12.86], [1.44, 4.91, 12.82], [0.74, 7.77, 12.84], [4.26, 4.09, 12.85], [3.55, 6.94, 12.84], [0.04, 0.02, 12.86], [7.09, 3.29, 12.86], [-3.5, 3.69, 12.86], [-2.56, 6.96, 14.02], [0.98, 3.28, 14.01], [0.27, 6.14, 14.01], [6.63, 1.65, 14.02], [3.8, 2.46, 14.03], [3.08, 5.32, 14.01], [2.38, 8.17, 14.01], [5.91, 4.5, 14.02], [-4.69, 4.91, 14.02], [1.68, 0.42, 14.03], [-1.14, 1.25, 14.02], [-1.85, 4.1, 14.01], [-3.04, 5.32, 15.24], [0.5, 1.65, 15.24], [-0.2, 4.51, 15.23], [-0.91, 7.36, 15.23], [3.32, 0.83, 15.24], [2.61, 3.69, 15.23], [1.91, 6.54, 15.23], [5.44, 2.87, 15.24], [4.73, 5.72, 15.23], [-5.86, 6.13, 15.24], [8.27, 2.06, 15.24], [-2.32, 2.46, 15.23], [-1.39, 5.73, 16.49], [2.15, 2.05, 16.51], [1.43, 4.91, 16.5], [0.73, 7.77, 16.5], [4.97, 1.25, 16.51], [4.26, 4.09, 16.5], [3.55, 6.94, 16.5], [7.09, 3.28, 16.5], [-3.51, 3.68, 16.5], [-4.21, 6.54, 16.5], [0.03, 0.02, 16.51], [-0.68, 2.87, 16.49], [-1.86, 4.09, 17.76], [-5.38, 7.75, 17.77], [0.97, 3.28, 17.77], [0.26, 6.14, 17.77], [-2.56, 6.95, 17.77], [3.79, 2.46, 17.77], [3.07, 5.32, 17.77], [6.62, 1.66, 17.77], [5.9, 4.5, 17.77], [-4.69, 4.9, 17.78], [2.38, 8.17, 17.78], [-1.14, 1.24, 17.78], [6.56, 4.08, 1.3], [5.18, 6.57, 1.32], [-6.15, 6.6, 1.36], [-0.5, 1.66, 1.31], [-1.89, 4.11, 1.3], [-3.32, 6.58, 1.29], [2.34, 1.68, 1.31], [0.97, 4.11, 1.28], [-0.46, 6.54, 1.3], [5.15, 1.65, 1.3], [3.78, 4.1, 1.31], [2.4, 6.54, 1.37], [0.9, 8.96, 1.36], [-4.72, 5.77, 3.61], [0.92, 0.89, 3.64], [-0.5, 3.29, 3.6], [-1.91, 5.76, 3.6], [-3.31, 8.21, 3.65], [2.33, 3.3, 3.65], [0.92, 5.73, 3.63], [-0.52, 8.2, 3.64], [5.14, 3.3, 3.64], [3.74, 5.73, 3.66], [2.33, 8.2, 3.64], [7.95, 3.31, 3.62], [6.56, 5.75, 3.6], [-3.35, 4.93, 5.93], [-4.76, 7.42, 5.96], [0.88, 2.53, 5.99], [-0.55, 4.92, 5.92], [-1.93, 7.36, 6.0], [3.71, 2.53, 6.05], [2.24, 4.96, 6.0], [0.89, 7.37, 5.9], [6.54, 2.49, 5.97], [5.13, 4.93, 5.95], [3.72, 7.38, 5.9], [9.36, 2.52, 5.9], [-1.94, 2.51, 5.95], [-1.92, 4.15, 8.27], [-3.4, 6.62, 8.27], [2.22, 1.86, 8.35], [-0.16, 6.28, 8.28], [5.17, 1.56, 8.32], [3.59, 4.33, 8.29], [0.9, 8.88, 8.17], [6.43, 4.13, 8.27], [5.09, 6.66, 8.23], [-6.22, 6.58, 8.14], [-0.62, 1.63, 8.24], [-0.26, 4.56, 10.57], [-3.67, 8.12, 10.63], [2.57, 3.65, 10.63], [1.88, 6.54, 10.49], [-0.88, 7.41, 10.62], [5.48, 2.94, 10.64], [4.73, 5.69, 10.66], [-5.8, 6.06, 10.67], [8.32, 2.12, 10.67], [-2.28, 2.5, 10.61], [-3.02, 5.29, 10.63], [0.54, 1.6, 10.65], [2.36, 6.68, 7.94]], "top_of_the_easiest_route_A": [[-0.23, 4.52, 18.96], [-3.74, 8.15, 19.0], [2.59, 3.69, 19.0], [1.87, 6.55, 19.01], [-0.93, 7.37, 18.99], [5.45, 2.89, 19.0], [4.73, 5.71, 18.99], [8.29, 2.08, 19.01], [-2.31, 2.47, 18.96], [-3.04, 5.29, 18.96], [-5.85, 6.09, 19.01], [0.51, 1.65, 18.99], [-0.65, 2.91, 20.14], [-4.19, 6.48, 20.17], [2.17, 2.04, 20.16], [1.37, 4.91, 20.17], [-1.44, 5.74, 20.14], [4.96, 1.28, 20.16], [4.23, 4.07, 20.16], [0.68, 7.84, 20.14], [7.12, 3.33, 20.17], [-3.5, 3.64, 20.14], [3.51, 6.87, 20.14], [-6.95, 7.36, 20.14], [5.38, 4.9, 22.44], [3.92, 7.62, 22.59], [9.14, 2.45, 22.59], [-1.91, 2.46, 22.46], [-3.24, 4.95, 22.46], [-4.95, 7.61, 22.44], [0.88, 2.62, 22.44], [-0.42, 4.86, 22.46], [-1.95, 7.2, 22.44], [3.79, 2.46, 22.42], [2.73, 5.01, 22.44], [1.13, 7.11, 22.59], [6.52, 2.1, 22.44], [-4.22, 6.56, 12.83], [-0.68, 2.89, 12.85], [-1.4, 5.76, 12.84], [4.97, 1.27, 12.84], [2.15, 2.07, 12.85], [1.43, 4.93, 12.85], [0.73, 7.8, 12.86], [4.25, 4.12, 12.84], [3.55, 6.98, 12.86], [0.03, 0.04, 12.87], [7.08, 3.31, 12.85], [-3.52, 3.71, 12.84], [-2.57, 6.97, 14.01], [0.97, 3.3, 14.02], [0.25, 6.16, 14.01], [6.61, 1.67, 14.02], [3.79, 2.48, 14.02], [3.08, 5.34, 14.02], [2.38, 8.19, 14.02], [5.9, 4.52, 14.01], [-4.69, 4.93, 14.01], [1.68, 0.44, 14.02], [-1.15, 1.26, 14.02], [-1.86, 4.12, 14.01], [-3.04, 5.33, 15.22], [0.5, 1.66, 15.24], [-0.22, 4.52, 15.23], [-0.92, 7.37, 15.23], [3.32, 0.85, 15.23], [2.61, 3.7, 15.23], [1.9, 6.56, 15.24], [5.44, 2.89, 15.23], [4.73, 5.74, 15.23], [-5.86, 6.14, 15.23], [8.27, 2.07, 15.24], [-2.33, 2.48, 15.23], [-1.39, 5.74, 16.49], [2.15, 2.06, 16.5], [1.43, 4.92, 16.5], [0.73, 7.78, 16.5], [4.97, 1.25, 16.5], [4.26, 4.1, 16.5], [3.55, 6.95, 16.5], [7.09, 3.29, 16.5], [-3.51, 3.69, 16.49], [-4.21, 6.54, 16.5], [0.03, 0.02, 16.5], [-0.68, 2.88, 16.49], [-1.86, 4.1, 17.76], [-5.38, 7.76, 17.77], [0.97, 3.28, 17.77], [0.26, 6.15, 17.78], [-2.57, 6.96, 17.77], [3.79, 2.47, 17.77], [3.07, 5.32, 17.77], [6.62, 1.66, 17.77], [5.9, 4.5, 17.77], [-4.69, 4.91, 17.77], [2.38, 8.18, 17.78], [-1.15, 1.24, 17.78], [6.6, 4.01, 1.29], [5.21, 6.51, 1.32], [-6.11, 6.53, 1.38], [-0.46, 1.58, 1.32], [-1.86, 4.03, 1.31], [-3.29, 6.5, 1.31], [2.38, 1.6, 1.32], [1.0, 4.02, 1.3], [-0.44, 6.46, 1.31], [5.18, 1.57, 1.31], [3.81, 4.02, 1.3], [2.44, 6.46, 1.36], [0.94, 8.89, 1.36], [-4.67, 5.65, 3.66], [0.98, 0.74, 3.69], [-0.45, 3.17, 3.62], [-1.86, 5.63, 3.62], [-3.29, 8.08, 3.69], [2.38, 3.16, 3.64], [0.97, 5.6, 3.62], [-0.48, 8.07, 3.63], [5.19, 3.19, 3.65], [3.8, 5.62, 3.65], [2.36, 8.07, 3.62], [8.0, 3.19, 3.63], [6.61, 5.62, 3.62], [-3.28, 4.79, 5.95], [-4.73, 7.18, 6.19], [0.95, 2.3, 6.03], [-0.46, 4.74, 5.92], [-1.9, 7.22, 5.96], [3.8, 2.35, 5.99], [2.39, 4.75, 5.94], [0.91, 7.18, 5.91], [6.58, 2.33, 5.97], [5.24, 4.82, 6.01], [3.76, 7.23, 5.91], [9.39, 2.28, 5.92], [-1.83, 2.33, 5.98], [-1.93, 3.94, 8.27], [2.43, 1.64, 8.33], [0.98, 3.95, 8.25], [-0.5, 6.27, 8.25], [5.13, 1.39, 8.33], [3.98, 4.05, 8.32], [2.43, 6.37, 8.14], [0.81, 8.63, 8.2], [6.76, 3.89, 8.28], [5.11, 6.92, 8.25], [-7.08, 7.89, 8.39], [-0.25, 4.55, 10.61], [-3.68, 8.11, 10.63], [2.54, 3.71, 10.62], [1.85, 6.6, 10.67], [-0.85, 7.45, 10.64], [5.44, 2.95, 10.61], [4.66, 5.77, 10.62], [-5.86, 6.13, 10.55], [8.31, 2.17, 10.66], [-2.31, 2.55, 10.63], [-3.07, 5.33, 10.54], [0.54, 1.73, 10.64], [-3.08, 6.36, 8.12]]}, "run_times": ["search for forms and paths on the learned potential PET-MAD, 18 runs (107 to 162 atoms): 3 to 792 s each on 8 vCPUs (AMD EPYC, Intel Xeon).", "search for forms and paths on the learned potential PET-MAD, 2 runs (160 to 162 atoms): 1,874 to 5,557 s each on 16 vCPUs (AMD EPYC).", "r²SCAN relaxations of forms, paths and saddles in the DFT code, 61 runs (107 to 162 atoms): 72 to 2,143 s each on 8 vCPUs (AMD EPYC, Intel Xeon).", "r²SCAN single point, with a search for lower electronic states, in the DFT code, 21 runs (107 to 162 atoms): 17 to 57 s each on one H100.", "PBEsol stresses of the perfect crystal, for its lattice, in the DFT code (1 atoms): 4 s on 16 vCPUs (AMD EPYC).", "PBEsol single point, with a search for lower electronic states, in the DFT code, 11 runs (107 to 162 atoms): 14 to 30 s each on one H100.", "RPBE stresses of the perfect crystal, for its lattice, in the DFT code (1 atoms): 4 s on 16 vCPUs (AMD EPYC).", "RPBE single point, with a search for lower electronic states, in the DFT code, 11 runs (107 to 162 atoms): 15 to 31 s each on one H100.", "r²SCAN single point, with a search for lower electronic states, in the DFT code (161 atoms): 33 s on one H200.", "PBEsol single point, with a search for lower electronic states, in the DFT code (161 atoms): 21 s on one H200.", "RPBE single point, with a search for lower electronic states, in the DFT code (161 atoms): 19 s on one H200.", "r²SCAN single point, with a search for lower electronic states, in the DFT code (108 atoms): 138 s on 8 vCPUs (AMD EPYC).", "PBEsol single point, with a search for lower electronic states, in the DFT code (108 atoms): 62 s on 8 vCPUs (AMD EPYC).", "RPBE single point, with a search for lower electronic states, in the DFT code (108 atoms): 65 s on 8 vCPUs (AMD EPYC)."]}